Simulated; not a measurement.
{"formula": "SrSeO3", "space_group": "P2_1/m", "property": "point defect", "of": {"defect": "Cl on O's site", "site": ["O", "2e", 0.8275, 0.25, 0.8899]}, "method": {"name": "r²SCAN supercell at one k-point, searched from several starting structures in PBEsol, relaxed in VASP, given its energies by single points in our DFT code, corrected for its size, and set against HSE06's band edges", "program": "VASP 6.6.1 for the supercells' structures, with our DFT code for their energies, our DFT code for the band edges and the permittivity, and pydefect 0.10.1 for the correction", "known_error": "Twenty donors' levels were 0.15 eV from measured ones on average, but the seven deeper than 0.1 eV were 0.4 off and the worst 1.4; formation energies were 0.5 eV off for Schottky and Frenkel pairs, nearly all in halides, and a like calculation of neutral oxygen vacancies was 0.8 eV off. All those tests but the oxygen vacancies' had VASP's energies for the supercells, and not our DFT code's. The cells weren't relaxed again in our DFT code, which would usually change the energies only slightly. A capture's relaxation and emission peak are more sensitive to that."}, "notes": ["Charges from +1 to −1 were calculated, in a supercell of 60 atoms whose images lie 10.5 Å apart. There, at one mean-value k-point, away from Γ, VASP relaxed eleven defect structures with PBEsol, and then, with r²SCAN, the best at each charge that the defect held. A relaxation stops, often at its first step in the second functional, once it is predicted to gain under 4 meV more in the first or 8 meV in the second, and that gain is counted. One that runs out of steps may have up to 50 meV left. The size correction (after Kumagai and Oba) uses a static permittivity of 7.7 to 18.5 by axis. Of two sites it is on the one that is lowest at a charge of +1, by 0.61 eV in PBEsol. Its other charges were started only there, and on another site its levels may differ.", "The remaining notes are on the crystal's structure and ground state.", "The gap in r²SCAN is typically 20 to 30% too narrow, by our tests."], "caution": "Some of these results are doubtful; see the notes after them.", "values": {"host_band_gap_eV": 5.15, "stable_charges": [1, 0, -1], "transition_levels": [{"charges": "+1/0", "above_valence_band_eV": 2.98, "below_conduction_band_eV": 2.16}, {"charges": "0/-1", "above_valence_band_eV": 3.14, "below_conduction_band_eV": 2.0}], "formation_energy_with_fermi_level_at_valence_band_top_eV": {"+1": -0.61, "0": 2.38, "-1": 5.52}, "formation_energy_with_fermi_level_in_mid_gap_eV": 1.97, "growth_for_these_energies": {"favours_the_defect": "most", "chemical_potentials_from_elements_at_0_K_eV": {"Cl": -1.2, "O": -1.25}, "in_equilibrium_with": ["Cl₂ gas at 1000 K and 1 bar", "elemental Se", "solid Sr₃(SeO₃)₂Cl₂ from the Materials Project"]}, "unpaired_electrons": {"+1": 0, "0": 1, "-1": 0}, "capture_of_a_carrier": {"charge_before": 0, "captures": "hole", "zero_phonon_line_eV": 2.98, "relaxation_energy_eV": 1.82, "mean_phonon_energy_meV": 35, "huang_rhys_factor": 51.7, "classical_barrier_to_nonradiative_capture_eV": 0.18, "emission_peak_if_radiative_eV": 1.16, "emission_width_at_300_K_eV": 0.78}}, "structure": {"cell": {"a": 4.469, "b": 5.476, "c": 6.55, "beta": 107.23}, "sites": [["Sr", "2e", 0.1563, 0.25, 0.2997], ["Se", "2e", 0.4326, 0.25, 0.8422], ["O", "2e", 0.8275, 0.25, 0.8899], ["O", "4f", 0.3222, 0.0103, 0.6708]], "relaxed_in": "r²SCAN", "starting_structure": "a measured one from the Crystallography Open Database"}, "ground_state": {"method": "r²SCAN", "program": "our DFT code", "energy_above_hull_meV_per_atom": 0, "magnetic_order": "none"}, "notes_on_the_results": {"notes": ["Aligned by the mean electrostatic potential, HSE06's valence-band top lies 0.60 eV below r²SCAN's, and its conduction-band bottom 0.34 eV above r²SCAN's, whose gap is 4.21 eV with the supercell's settings. Unless it is said below, a deep level stays put while those edges move, so its depth changes by that edge's shift.", "The formation energies and levels are from single points in our DFT code with r²SCAN, at the same k-point, on the structures that VASP relaxed: the perfect cell's and the defect's at charges of +1, 0 and −1. The elements' energies are our DFT code's too, as the chemical potentials are. The structures, the spins, the orbitals that decide which states count and the relaxation that follows a capture are VASP's. So are r²SCAN's own gap and band edges above, and the energy by which the perfect crystal traps a carrier, which therefore compares only roughly with the energies here.", "At a charge of +1, it has 2 Se at 2.50 to 2.84 Å, 3 Sr at 2.91 to 3.05 Å and 2 O at 2.97 Å, where O had 2 Se at 1.70 to 2.81 Å, 2 O at 2.64 Å and 3 Sr at 2.65 to 3.02 Å. At a charge of 0, with one unpaired electron and 49% of the atoms' spin on one Se, it has 2 Se at 2.76 Å, 3 Sr at 2.81 to 3.02 Å and 6 O at 2.98 to 3.34 Å, where O had 2 Se at 1.70 to 2.81 Å, 6 O at 2.64 to 3.26 Å and 3 Sr at 2.65 to 3.02 Å, and one Se atom has moved 0.9 Å away from the defect's site. At a charge of −1, it has 2 Se at 2.75 to 2.97 Å, 3 Sr at 2.78 to 2.98 Å and 6 O at 2.95 to 3.31 Å, where O had 2 Se at 1.70 to 2.81 Å, 6 O at 2.64 to 3.26 Å and 3 Sr at 2.65 to 3.02 Å, and one Se atom has moved 1.1 Å away from the defect's site.", "At a charge of 0 the defect can capture a hole from the valence-band top, which frees 2.98 eV. The atoms then move, by 7.4 amu^½ Å in mass-weighted distance, and give 1.82 eV to phonons, so the emission peaks at 1.16 eV. Of that relaxation, 0.41 eV is the correction for the cell's size, mostly for the ions' polarisation beyond it. The motion and its forces are only those within the cell. By the forces that set off that motion, the phonons' mean energy is 35 meV, and so the Huang–Rhys factor is 52. That makes the band 0.60 eV wide at half its height in the cold, and 0.78 eV at 300 K. The two states' parabolas cross 0.18 eV up, which is the classical barrier to capture without light. Any error in HSE06's gap passes into these energies. Stiff modes rule the phonons' mean energy, so the Huang–Rhys factor is a lower bound. The hole is taken from its band's edge, though by this method it first traps itself in this crystal, by 0.60 eV, which would lower the zero-phonon line by as much. In our tests in GaN, this method's emission peaks were 0.15 to 0.9 eV too low.", "Cl₂ and O₂ are taken as no richer than at 1000 K and 1 bar, and all else is at 0 K. With the Fermi level less than 0.61 eV above the valence-band top its energy is below zero, so it would form until it had pushed the Fermi level back.", "The charge 0 is stable by only 0.08 eV, which is within this method's error, so it may not be stable at all. Only the nearest neighbours are listed, so longer bonds may be left out. HSE06 often makes so wide a gap too narrow, by a few tenths of an eV or, in the widest, by over 2 eV, so levels may lie further from one edge or both than is given, and one just inside the true gap may be missed. The edges' error also passes into the formation energies of charged states, and of those with a shallow or localised carrier."]}, "run_times": {"this_property": ["Our DFT code, r²SCAN single point, 5 runs: from 7 s (10 atoms, 60 k-points) to 34 s (60 atoms, 1 k-point, spin-polarised) on 4 vCPUs, summing to 97 s.", "Our DFT code, HSE06 single point with band energies (10 atoms, 36 k-points, bands at 2 k-points): 23 s on 16 vCPUs (AMD EPYC).", "Our DFT code, r²SCAN single point with band energies (10 atoms, 144 k-points, bands at 4 k-points): 6 s on 4 vCPUs (AMD EPYC).", "Our DFT code, r²SCAN DFPT Γ-point phonons, permittivity and Born charges with their ground state (10 atoms, 60 k-points, further k-points of its own for the field's response): 18 s on 16 vCPUs (AMD EPYC).", "pydefect, finite-size charge corrections, 12 runs: 2 s each on 4 vCPUs (Intel Xeon), summing to 24 s.", "Its runs, timed or not, include those on the perfect crystal, and any on an element, but not those behind its hull of competing phases."]}}